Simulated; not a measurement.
{"formula": "Sc5RuPt4", "space_group": "P4/mmm", "property": "optical response and colour of a metal", "method": {"name": "r²SCAN", "program": "dft", "known_error": "In our tests on 21 metals, its reflectance near 633 nm missed the measured one by 4 percentage points in the median, but by 19 to 28 in copper, TiN and AuAl₂, and in an earlier test by 38 in VN."}, "notes": ["The spectrum is that of independent particles, without local fields or spin–orbit coupling. The free electrons' damping isn't calculated, but taken as 0.1 eV. The transitions between bands are smeared by 0.1 eV, and their lifetimes, which would smooth peaks and dips, are left out.", "A reflectance is a flat surface's at normal incidence, and the colour is that of its mirror reflection in daylight. They and ε are means over polarisations. The film is free-standing and has that mean ε, and the sunlight is AM1.5G. The sphere is far smaller than the wavelength, and a value for a range is a mean over photon energy.", "The lowest plasmon is taken as the first energy at which ε₁ rises through zero with an ε₂ under 2, or under 5 if that zero is sharp. The strongest peak of energy loss can lie far higher. Over 8 eV ε₁ often grazes zero, so the plasmon can be many eV wide, and another zero could have counted. Its energy hasn't been tested against measurement."], "values": {"unscreened_plasma_energy_of_free_electrons_eV": 6.05, "least_unscreened_plasma_energy_over_polarisations_eV": 5.96, "polarisation_of_plasmon_and_onset": "none, as they are those of the mean ε", "lowest_plasmon_eV": 11.98, "interband_onset_eV": null, "reflectance_percent": {"450 nm": 30, "550 nm": 49, "633 nm": 64, "650 nm": 66}, "permittivity_at_633_nm": {"ε1": -7.8, "ε2": 8.9}, "interband_ε2": {"0.5 eV": 58, "0.75 eV": 39, "1 eV": 22, "1.25 eV": 18, "1.5 eV": 13, "2 eV": 7.9, "3 eV": 6.5, "5 eV": 18}, "plasmonic_quality_−ε1/ε2_at_633_nm": 0.88, "colour_CIELAB": {"L*": 76, "a*": 7, "b*": 23, "C*": 24}, "sunlight_absorbed_by_an_opaque_piece_percent": 36, "daylight_through_a_10_nm_film_percent": 49, "width_of_hyperbolic_range_eV": 0.0, "absorption_of_a_small_sphere_in_water_um2_per_um3": {"400 to 700 nm": 27, "700 to 1350 nm": 4.9}, "mean_interband_ε2_from_800_to_2500_nm": 28}, "structure": {"cell": {"a": 3.268, "c": 16.282}, "sites": [["Sc", "1a", 0, 0, 0], ["Sc", "2g", 0, 0, 0.2034], ["Sc", "2g", 0, 0, 0.4058], ["Ru", "1d", 0.5, 0.5, 0.5], ["Pt", "2h", 0.5, 0.5, 0.1026], ["Pt", "2h", 0.5, 0.5, 0.303]], "relaxed_in": "r²SCAN", "starting_structure": "a calculated one from the Alexandria database"}, "ground_state": {"method": "r²SCAN", "program": "dft", "energy_above_hull_meV_per_atom": 15, "magnetic_order": "none"}, "notes_on_the_results": {"notes": ["The free electrons' plasma energy is 6.05 eV (6.0 across c and 6.2 along c). The mean ε₁ first rises through zero at 2.53 eV, but with an ε₂ of 5.7 that is too damped to count as a plasmon. The lowest zero that is sharp, or has little loss, is the plasmon at 11.98 eV.", "Up to 8 eV, the mean ε₂ of the transitions between bands has a local peak of 18 at 5.0 eV. It is already over 1 at 0.3 eV, the lowest energy that is looked at, so no onset is given. A clear window, in which it stays under 1 just above the plasmon, is looked for only where the plasmon lies under 5 eV.", "Between 0.5 and 5 eV, a small sphere of it in water absorbs with its most prominent peak at 2.39 eV, where its cross-section for each volume is 38 μm² per μm³ and ε is −1.2 + 4.8i for the polarisation that absorbs most. The sphere's plasmon needs ε₁ near −3.5 and a small ε₂.", "From 4.96 eV to 5.04 eV, ε₁ is negative for one polarisation and positive for another, and that is the widest of several such stretches. But to count as hyperbolic it has to be larger in size than ε₂ in both, and no such range is 0.05 eV wide. Within that stretch it comes nearest at 5.00 eV, where ε is −1.3 + 18i across c and 1.3 + 18i along c."]}, "run_times": {"this_property": ["r²SCAN single point with independent-particle optics (10 atoms, 507 k-points, 102 empty bands, k·p interpolation between the k-points): 56 min on 4 vCPUs (AMD EPYC)."]}}